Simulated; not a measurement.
{"formula": "AgMg2InTe4", "space_group": "I-42m", "property": "point defect", "of": {"defect": "Li on Mg's site"}, "method": {"name": "r²SCAN+rVV10 supercell at one k-point, searched from several starting structures in PBEsol, corrected for its size, and set against HSE06's band edges", "program": "VASP 6.6.1, with our DFT code for the band edges and the permittivity, and pydefect 0.10.1 for the correction", "known_error": "Twenty-four acceptors' levels were 0.26 eV from measured ones on average, and mostly too deep; formation energies were 0.5 eV off for Schottky and Frenkel pairs, nearly all in halides, and a like calculation of neutral oxygen vacancies was 0.8 eV off."}, "notes": ["Charges from +1 to −1 were calculated, in a supercell of 48 atoms whose images lie 12.1 Å apart. There, at one mean-value k-point, away from Γ, VASP relaxed eight defect structures with PBEsol, and then, with r²SCAN+rVV10, the best at each charge that the defect held. A relaxation stops, often at its first step in the second functional, once it is predicted to gain under 4 meV more in the first or 8 meV in the second, and that gain is counted. One that runs out of steps may have up to 50 meV left. The size correction (after Kumagai and Oba) uses a static permittivity of 8.8 to 9.1 by axis.", "Only the nearest neighbours are listed, so longer bonds may be left out.", "The remaining notes are on the crystal's structure and ground state.", "r²SCAN+rVV10 puts Cu's and Ag's filled d levels too high, so such a compound's gap is typically 0.6 to 1.1 eV too narrow, and can close.", "With spin–orbit coupling a gap in r²SCAN+rVV10 is usually too narrow, so it needn't be nearer the real one than the gap without."], "values": {"host_band_gap_eV": 2.06, "stable_charges": [0, -1], "transition_levels": [{"charges": "0/-1", "above_valence_band_eV": 0.15, "below_conduction_band_eV": 1.91, "kind": "shallow acceptor"}], "formation_energy_with_fermi_level_at_valence_band_top_eV": {"0": 1.08, "-1": 1.23}, "formation_energy_with_fermi_level_in_mid_gap_eV": 0.21, "growth_for_these_energies": {"favours_the_defect": "most", "chemical_potentials_from_elements_at_0_K_eV": {"Li": -1.75, "Mg": -1.97}, "in_equilibrium_with": ["the phases into which the crystal would decompose, in its place", "solid MgTe from the Materials Project", "solid AgInTe₂ from the Materials Project", "solid Ag₂Te from the Materials Project", "solid MgTe₂ from the Materials Project", "solid LiAgIn₂Te₄ from OQMD"]}}, "structure": {"cell": {"a": 6.484, "c": 12.718}, "sites": [["Ag", "2a", 0, 0, 0], ["Mg", "4d", 0, 0.5, 0.25], ["In", "2b", 0, 0, 0.5], ["Te", "8i", 0.2496, 0.2496, 0.1259]], "relaxed_in": "r²SCAN+rVV10", "starting_structure": "a calculated one from the Alexandria database"}, "ground_state": {"method": "r²SCAN+rVV10", "program": "our DFT code", "energy_above_hull_meV_per_atom": 9, "magnetic_order": "none"}, "notes_on_the_results": {"notes": ["Aligned by the mean electrostatic potential, HSE06's valence-band top lies 0.29 eV below r²SCAN+rVV10's, and its conduction-band bottom 0.13 eV above r²SCAN+rVV10's, whose gap is 1.64 eV with the supercell's settings. These values leave out spin–orbit coupling, which narrows the ground state's gap by 0.22 eV. Unless it is said below, a deep level stays put while those edges move, so its depth changes by that edge's shift.", "The level (0/−1) is shallow: no deeper state of its hole was found by a search that began in PBEsol, and a hydrogen-like model with a calculated band mass of 0.87 free-electron masses binds it by roughly 0.15 eV.", "At a charge of −1, it has 4 Te at 2.71 Å, where Mg had 4 Te at 2.78 Å.", "These energies put the crystal 9 meV per atom above its competing phases of other formulas, which is within the functional's error, so it is taken as level with them, which narrows the chemical potentials' range or fixes them.", "With the Fermi level less than 0.82 eV below the conduction-band bottom its energy is below zero, so it would form until it had pushed the Fermi level back."]}, "run_times": {"this_property": ["Our DFT code, r²SCAN single point, 2 runs (8 atoms): 8 s (32 k-points) and 9 s (147 k-points) on 4 vCPUs.", "Our DFT code, r²SCAN single point with band energies, 3 runs (8 atoms): from 5 s (32 k-points, bands at 3 k-points) to 9 s (32 k-points, bands at 39 k-points) on 4 vCPUs, summing to 22 s.", "Our DFT code, HSE06 single point with band energies (8 atoms, 32 k-points, bands at 1 k-point): 38 s on 16 vCPUs (AMD EPYC).", "Our DFT code, r²SCAN DFPT Γ-point phonons, permittivity and Born charges with their ground state (8 atoms, 75 k-points, 7×7×7 k-mesh for the density and further k-points of its own for the field's response): 67 s on 16 vCPUs (AMD EPYC).", "pydefect, finite-size charge corrections, 7 runs: 2 to 3 s each on 4 vCPUs, summing to 16 s.", "Its runs, timed or not, include those on the perfect crystal, and any on an element, but not those behind its hull of competing phases."]}}